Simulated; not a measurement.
{"material": "amorphous W₅₉Y₄₁", "family": "amorphous metals", "design": {"base": "W", "second": "Y", "second_percent": 41, "third": null, "third_percent": 0, "fourth": null, "fourth_percent": 0}, "nominal_atomic_percent": {"W": 59.0, "Y": 41.0}, "method": "One cell of this glass, which learned potentials quenched from the melt and DFT then relaxed. One cell's values scatter about the glass's. So fast a quench leaves more disorder than a real glass has, and the composition may really crystallise or unmix. VASP then calculated the cells in r²SCAN at one k-point, without spin. A cell counts as relaxed if no force is over 0.15 eV/Å. For the moduli, our DFT code relaxed the atoms of this cell further, to a tolerance of 0.01 eV/Å, in r²SCAN at one k-point, at VASP's volume and with spin treated as in VASP. No atom moved by more than 0.13 Å. Our DFT code then relaxed the atoms again under each of six strains, at ±1%. A cell gives no moduli if an atom then moves by over 0.15 Å. One k-point is coarse for a metal, so a finer mesh could move the moduli either way. The moduli are Voigt's averages, an upper bound. Neighbours are counted within the mean of their solid-angle shells, and their means are over the atoms. The mean bond length averages each kind of bond's median. The formation energy is from the elements' crystals and molecules, whose runs had their own cutoff and k-meshes, with no correction.", "check_against_measurements": {"summary": "Against measurements on amorphous metals, this method's mean error, and its root-mean-square error in a change, were: density 3% high and 9% (31 cases); Young's modulus 9% low and 17% (58 cases, and 2 with no value). Over amorphous materials of all sorts, they were 1% high and 2% for 50 bond lengths, and 1% high and 13% for 53 coordination numbers. No formation energy or thermal conductivity was compared. Magnetisations were compared almost only for alloys rich in Fe, Co and Ni. The spins start parallel, so a dilute alloy can keep a moment here and really be no ferromagnet, as Co₄₅Y₅₅ did, with 0.12 T. Moduli for which DFT relaxed the atoms under strain, as here, weren't compared with measurements. In those that were, a learned potential proposed how the atoms shift, which relaxes them less fully, and so gives stiffer values. So this record's method is probably further below measured moduli, on average, than that comparison shows.", "properties": {"density": {"bar": "missed, with an error in a change of 9%, against a bar of 5.5% and 80% for predicting no change", "least_change_taken_as_resolved": "10%"}, "Young's modulus": {"bar": "unchecked", "least_change_taken_as_resolved": "22%"}}}, "caution": "Some of these results are doubtful; see the notes after them.", "atoms_in_the_cell": {"W": 58, "Y": 40}, "density_g_per_cm3": 10.415, "youngs_modulus_gpa": 76.696, "mean_coordination": 12.306, "mean_bond_length_angstrom": 3.171, "formation_energy_ev_per_atom": 0.408, "bulk_modulus_gpa": 82.427, "shear_modulus_gpa": 28.513, "failures": [], "structure_from_the_learned_potential": {"cubic_cell_side_angstrom": 13.166, "positions_angstrom": {"W": [[10.884, 12.854, 5.121], [6.707, 2.678, 7.556], [1.098, 7.678, 10.147], [13.051, 5.709, 11.236], [3.049, 11.57, 9.298], [4.333, 4.099, 7.4], [7.385, 11.514, 1.671], [1.726, 12.755, 7.359], [6.811, 4.061, 5.403], [4.357, 0.768, 7.803], [2.333, 1.107, 9.702], [8.69, 1.68, 11.707], [11.479, 3.496, 2.265], [9.501, 12.932, 0.64], [4.624, 0.16, 10.678], [6.526, 5.423, 7.564], [4.784, 2.203, 5.171], [4.869, 11.183, 2.394], [6.158, 9.124, 11.014], [4.873, 5.982, 9.563], [1.629, 4.289, 12.814], [13.16, 1.422, 8.676], [4.501, 4.194, 11.898], [3.958, 8.604, 9.719], [11.068, 1.697, 13.089], [11.266, 2.61, 4.776], [5.623, 9.804, 0.32], [8.824, 1.749, 5.616], [12.18, 12.107, 7.463], [11.847, 4.222, 12.86], [10.919, 1.5, 7.331], [9.212, 4.125, 3.832], [12.743, 3.531, 6.909], [6.076, 2.021, 12.128], [6.77, 0.994, 9.593], [2.286, 2.49, 7.049], [1.509, 10.082, 10.983], [4.967, 12.955, 0.406], [4.348, 10.89, 11.516], [6.46, 0.518, 6.101], [7.24, 2.348, 3.51], [8.395, 12.88, 3.834], [2.913, 6.231, 11.393], [0.404, 12.149, 9.792], [0.017, 5.349, 1.528], [7.259, 0.949, 1.153], [9.766, 1.497, 2.714], [1.564, 5.04, 6.607], [3.126, 2.096, 12.188], [0.02, 1.025, 5.778], [5.665, 0.188, 3.365], [4.544, 2.806, 9.637], [0.546, 2.315, 0.698], [8.879, 1.815, 8.791], [0.175, 1.683, 11.378], [2.701, 6.694, 8.24], [3.316, 8.587, 12.245], [2.538, 0.832, 5.162]], "Y": [[11.919, 5.643, 4.682], [8.576, 3.735, 0.611], [12.232, 11.715, 12.852], [7.914, 7.886, 8.821], [11.641, 9.694, 9.717], [2.678, 0.325, 2.336], [3.955, 5.173, 4.759], [4.605, 8.462, 3.249], [7.387, 4.195, 10.274], [10.702, 13.137, 10.291], [5.992, 6.729, 12.605], [12.754, 8.427, 2.891], [6.636, 5.445, 2.729], [2.836, 6.445, 1.412], [10.25, 6.421, 1.764], [12.538, 0.441, 2.639], [13.122, 8.037, 12.916], [11.148, 3.405, 10.042], [7.088, 10.546, 4.843], [10.981, 9.605, 5.937], [9.019, 9.612, 12.557], [2.196, 10.171, 1.44], [10.22, 6.569, 11.323], [8.288, 6.971, 5.267], [1.133, 3.349, 3.819], [4.019, 11.457, 5.646], [1.738, 7.563, 5.068], [0.592, 11.285, 4.731], [10.33, 10.736, 2.659], [12.393, 6.478, 8.093], [5.929, 11.116, 8.659], [1.29, 9.639, 7.767], [5.037, 7.871, 6.784], [7.716, 8.56, 2.128], [7.3, 12.115, 11.684], [9.522, 4.415, 7.096], [4.641, 2.859, 1.674], [1.691, 4.104, 9.608], [2.056, 12.636, 12.374], [8.973, 12.176, 7.387]]}}, "structure_relaxed_by_dft": {"cubic_cell_side_angstrom": 13.137, "positions_angstrom": {"W": [[10.901, 12.886, 5.05], [6.642, 2.709, 7.55], [1.131, 7.697, 10.036], [12.964, 5.725, 11.113], [3.065, 11.553, 9.301], [4.212, 4.05, 7.366], [7.385, 11.53, 1.679], [1.683, 12.666, 7.351], [6.752, 3.984, 5.355], [4.316, 0.759, 7.796], [2.285, 1.097, 9.687], [8.649, 1.681, 11.608], [11.485, 3.488, 2.293], [9.45, 12.918, 0.617], [4.561, 0.224, 10.704], [6.35, 5.439, 7.422], [4.716, 2.131, 5.133], [4.937, 11.095, 2.484], [6.226, 9.166, 11.018], [4.838, 5.898, 9.582], [1.564, 4.339, 12.682], [13.062, 1.36, 8.638], [4.47, 4.263, 11.888], [4.048, 8.509, 9.763], [11.088, 1.674, 13.042], [11.262, 2.632, 4.752], [5.625, 9.792, 0.318], [8.82, 1.773, 5.586], [12.168, 12.038, 7.461], [11.795, 4.241, 12.863], [10.859, 1.468, 7.249], [9.193, 4.102, 3.755], [12.681, 3.5, 6.904], [6.077, 2.053, 12.081], [6.721, 1.012, 9.576], [2.211, 2.373, 7.046], [1.589, 10.034, 11.013], [4.927, 12.878, 0.409], [4.358, 10.885, 11.486], [6.445, 0.516, 6.142], [7.266, 2.299, 3.459], [8.32, 12.885, 3.819], [2.853, 6.255, 11.351], [0.403, 12.078, 9.795], [13.123, 5.354, 1.58], [7.175, 0.927, 1.09], [9.802, 1.429, 2.693], [1.57, 4.974, 6.565], [3.059, 2.161, 12.136], [0.007, 1.022, 5.745], [5.614, 0.229, 3.358], [4.545, 2.829, 9.628], [0.544, 2.39, 0.7], [8.829, 1.775, 8.698], [0.103, 1.66, 11.375], [2.779, 6.562, 8.183], [3.392, 8.559, 12.259], [2.495, 0.704, 5.149]], "Y": [[11.856, 5.706, 4.725], [8.615, 3.696, 0.574], [12.147, 11.603, 12.849], [7.912, 7.797, 8.794], [11.614, 9.601, 9.704], [2.723, 0.438, 2.323], [4.058, 5.254, 4.773], [4.516, 8.494, 3.23], [7.47, 4.226, 10.211], [10.651, 13.067, 10.284], [6.071, 6.717, 12.555], [12.772, 8.411, 2.834], [6.665, 5.467, 2.711], [2.896, 6.384, 1.397], [10.188, 6.424, 1.822], [12.625, 0.454, 2.656], [0.048, 7.926, 12.877], [11.073, 3.409, 10.019], [7.078, 10.536, 4.912], [11.007, 9.485, 5.984], [9.018, 9.623, 12.622], [2.207, 10.236, 1.408], [10.121, 6.579, 11.393], [8.242, 6.965, 5.295], [1.19, 3.388, 3.862], [4.08, 11.444, 5.685], [1.729, 7.447, 5.019], [0.651, 11.217, 4.696], [10.345, 10.795, 2.776], [12.311, 6.429, 8.099], [5.956, 11.14, 8.608], [1.35, 9.556, 7.744], [5.008, 8.084, 6.79], [7.68, 8.612, 2.208], [7.316, 12.105, 11.625], [9.482, 4.446, 7.094], [4.653, 2.907, 1.66], [1.597, 4.066, 9.543], [2.006, 12.639, 12.348], [8.988, 12.086, 7.33]]}}, "notes_on_the_results": {"known_limit": "A later test found that the cells of amorphous W₅₉Y₄₁ have partly unmixed. On average, W is 74% of the atoms in a cell's richer half and 40% in the other, where a random mix would give about 67% and 51%. The means over the cells may therefore depend on their size, and needn't be a uniform film's."}, "run_times": ["tight r²SCAN relaxation in our DFT code, 6 runs (98 to 102 atoms): 35 to 83 s each on 16 vCPUs (AMD EPYC, Intel Xeon).", "r²SCAN relaxations in our DFT code at a strain of each sign, 22 runs (98 to 102 atoms): 63 to 295 s each on 16 vCPUs (AMD EPYC, Intel Xeon)."]}